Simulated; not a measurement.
{"formula": "SrHf(AsO4)2", "space_group": "C2/m", "property": "infrared spectrum", "method": {"name": "r²SCAN, from the harmonic vibrations at Γ and the Born charges", "program": "dft", "known_error": "In our tests of r²SCAN on 200 measured infrared and Raman lines of 41 crystals, half of the frequencies were within 1.6% and nine in ten within 7%, soft ones worst, but no intensity was compared with a measurement."}, "notes": ["By symmetry, the optical modes are 9Ag + 6Bg, seen in Raman spectra alone; and 7Au + 11Bu, seen in infrared spectra alone.", "Only a few kinds of bond are examined in naming a mode's motion, so it may also stretch others.", "The lines are at their harmonic, transverse frequencies, and a negative one is imaginary. Stability away from Γ wasn't calculated. Intensities are areas, averaged over directions and for a mole of the formula as it's written. A relative one has the largest as 100, and is null where symmetry forbids the line. Brackets give the direction of the field that is absorbed. Only the main shares of the kinetic energy are given.", "The values leave out spin–orbit coupling.", "The remaining notes are on the crystal's structure and ground state.", "The gap in r²SCAN is typically 20 to 30% too narrow, by our tests."], "caution": "Some of these results are doubtful; see the notes after them.", "values": {"infrared_active_lines": 18, "strongest_line_cm-1": null, "as_calculated_for_the_unstable_structure": {"strongest_line_cm-1": 752, "its_intensity_km_per_mol": 2108, "total_intensity_km_per_mol": 8656, "highest_polar_longitudinal_frequency_cm-1": 956, "lines": [{"frequency_cm-1": -38, "symmetry": "Au (∥ b)", "relative_intensity": 6, "raman_active": false, "kinetic_energy": "Sr 52%, O 43%"}, {"frequency_cm-1": 92, "symmetry": "Bu (⊥ b)", "relative_intensity": 0, "raman_active": false, "kinetic_energy": "Sr 73%, Hf 19%"}, {"frequency_cm-1": 104, "symmetry": "Au (∥ b)", "relative_intensity": 2, "raman_active": false, "kinetic_energy": "O 47%, Hf 32%, Sr 21%"}, {"frequency_cm-1": 116, "symmetry": "Ag", "relative_intensity": null, "raman_active": true, "kinetic_energy": "O 51%, As 49%", "motion": "shifts AsO₄ groups"}, {"frequency_cm-1": 131, "symmetry": "Bg", "relative_intensity": null, "raman_active": true, "kinetic_energy": "O 97%", "motion": "turns AsO₄ groups"}, {"frequency_cm-1": 131, "symmetry": "Bu (⊥ b)", "relative_intensity": 6, "raman_active": false, "kinetic_energy": "O 38%, Sr 31%, As 20%"}, {"frequency_cm-1": 165, "symmetry": "Bg", "relative_intensity": null, "raman_active": true, "kinetic_energy": "O 51%, As 49%", "motion": "shifts AsO₄ groups"}, {"frequency_cm-1": 176, "symmetry": "Ag", "relative_intensity": null, "raman_active": true, "kinetic_energy": "As 56%, O 44%", "motion": "shifts AsO₄ groups"}, {"frequency_cm-1": 176, "symmetry": "Au (∥ b)", "relative_intensity": 3, "raman_active": false, "kinetic_energy": "O 87%", "motion": "turns AsO₄ groups"}, {"frequency_cm-1": 181, "symmetry": "Bu (⊥ b)", "relative_intensity": 3, "raman_active": false, "kinetic_energy": "Sr 57%, Hf 23%, O 18%"}, {"frequency_cm-1": 191, "symmetry": "Bu (⊥ b)", "relative_intensity": 22, "raman_active": false, "kinetic_energy": "Hf 42%, O 34%, As 18%"}, {"frequency_cm-1": 216, "symmetry": "Au (∥ b)", "relative_intensity": 22, "raman_active": false, "kinetic_energy": "O 67%, Hf 27%"}, {"frequency_cm-1": 254, "symmetry": "Bg", "relative_intensity": null, "raman_active": true, "kinetic_energy": "O 100%", "motion": "turns AsO₄ groups"}, {"frequency_cm-1": 292, "symmetry": "Bu (⊥ b)", "relative_intensity": 8, "raman_active": false, "kinetic_energy": "O 55%, Hf 24%, As 21%"}, {"frequency_cm-1": 304, "symmetry": "Ag", "relative_intensity": null, "raman_active": true, "kinetic_energy": "O 79%, As 21%"}, {"frequency_cm-1": 330, "symmetry": "Bu (⊥ b)", "relative_intensity": 11, "raman_active": false, "kinetic_energy": "O 94%", "motion": "bends AsO₄ groups"}, {"frequency_cm-1": 334, "symmetry": "Au (∥ b)", "relative_intensity": 19, "raman_active": false, "kinetic_energy": "O 71%, As 28%", "motion": "bends AsO₄ groups"}, {"frequency_cm-1": 359, "symmetry": "Bu (⊥ b)", "relative_intensity": 30, "raman_active": false, "kinetic_energy": "O 71%, As 21%", "motion": "bends AsO₄ groups"}, {"frequency_cm-1": 366, "symmetry": "Ag", "relative_intensity": null, "raman_active": true, "kinetic_energy": "O 90%", "motion": "bends AsO₄ groups"}, {"frequency_cm-1": 385, "symmetry": "Bg", "relative_intensity": null, "raman_active": true, "kinetic_energy": "O 77%, As 23%", "motion": "bends AsO₄ groups"}, {"frequency_cm-1": 388, "symmetry": "Ag", "relative_intensity": null, "raman_active": true, "kinetic_energy": "O 83%, As 17%", "motion": "bends AsO₄ groups"}, {"frequency_cm-1": 416, "symmetry": "Au (∥ b)", "relative_intensity": 0, "raman_active": false, "kinetic_energy": "O 77%, As 18%", "motion": "bends AsO₄ groups"}, {"frequency_cm-1": 419, "symmetry": "Bg", "relative_intensity": null, "raman_active": true, "kinetic_energy": "O 89%", "motion": "bends AsO₄ groups"}, {"frequency_cm-1": 472, "symmetry": "Bu (⊥ b)", "relative_intensity": 27, "raman_active": false, "kinetic_energy": "O 72%, As 23%", "motion": "bends AsO₄ groups"}, {"frequency_cm-1": 524, "symmetry": "Ag", "relative_intensity": null, "raman_active": true, "kinetic_energy": "O 88%", "motion": "bends AsO₄ groups"}, {"frequency_cm-1": 752, "symmetry": "Au (∥ b)", "relative_intensity": 100, "raman_active": false, "kinetic_energy": "O 83%, As 17%", "motion": "stretches As–O antisymmetrically"}, {"frequency_cm-1": 784, "symmetry": "Bg", "relative_intensity": null, "raman_active": true, "kinetic_energy": "O 86%", "motion": "stretches As–O antisymmetrically"}, {"frequency_cm-1": 791, "symmetry": "Bu (⊥ b)", "relative_intensity": 75, "raman_active": false, "kinetic_energy": "O 87%", "motion": "stretches As–O antisymmetrically"}, {"frequency_cm-1": 822, "symmetry": "Ag", "relative_intensity": null, "raman_active": true, "kinetic_energy": "O 88%", "motion": "stretches As–O antisymmetrically"}, {"frequency_cm-1": 874, "symmetry": "Bu (⊥ b)", "relative_intensity": 62, "raman_active": false, "kinetic_energy": "O 85%", "motion": "stretches As–O antisymmetrically"}, {"frequency_cm-1": 897, "symmetry": "Bu (⊥ b)", "relative_intensity": 14, "raman_active": false, "kinetic_energy": "O 93%", "motion": "stretches As–O"}, {"frequency_cm-1": 906, "symmetry": "Ag", "relative_intensity": null, "raman_active": true, "kinetic_energy": "O 94%", "motion": "stretches As–O"}, {"frequency_cm-1": 955, "symmetry": "Ag", "relative_intensity": null, "raman_active": true, "kinetic_energy": "O 84%, As 16%", "motion": "stretches As–O antisymmetrically"}]}}, "structure": {"cell": {"a": 8.433, "b": 5.583, "c": 7.578, "beta": 92.24}, "sites": [["Sr", "2a", 0, 0, 0], ["Hf", "2c", 0, 0, 0.5], ["As", "4i", 0.3667, 0, 0.7268], ["O", "4i", 0.2374, 0, 0.5525], ["O", "4i", 0.2939, 0, 0.9258], ["O", "8j", 0.0193, 0.2503, 0.296]], "relaxed_in": "r²SCAN", "starting_structure": "a calculated one, made by putting other elements into a structure from the Materials Project or the Crystallography Open Database and relaxing it with the learned potential PET-OMat"}, "ground_state": {"method": "r²SCAN", "program": "dft", "energy_above_hull_meV_per_atom": 7, "magnetic_order": "none"}, "notes_on_the_results": {"notes": ["No line or strength counts as a value, since the structure is unstable.", "The Born charges, as means over directions and each element's atoms, are 2.58 for Sr, 5.31 for Hf, 3.74 for As and −1.92 for O. A line's dipole needn't follow from the mean Born charges, since their principal values run from −3.70 to −1.08 for O.", "An imaginary frequency means that in r²SCAN the crystal would distort along that vibration. Moving the atoms along the vibration at 38i cm⁻¹ would lower the space group to C2."]}, "run_times": {"this_property": ["r²SCAN DFPT Γ-point phonons, permittivity and Born charges with their ground state (12 atoms, 48 k-points, further k-points of its own for the field's response): 31 s on 16 vCPUs (Intel Xeon)."]}}